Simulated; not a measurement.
{"formula": "Ti3MoRh", "space_group": "Cmcm", "property": "Bader charges", "method": {"name": "r²SCAN, with Bader's analysis of the density", "program": "our DFT code", "known_error": "In our tests on over 100 crystals, our DFT code's and VASP's mean charges of an element differed by 0.01 e in the median, and by about 0.3 e at most, in perchlorates, where our DFT code's match a calculation with all the electrons."}, "notes": ["Sites are numbered by element in the order of the structure's list, and are given only where an element's atoms differ by 0.05 e or more.", "A Bader charge is not an oxidation state: in a salt it's usually smaller, and in an alloy it also counts how the atoms share the space.", "Our own script averages the atoms' charges, and gives any maximum of the density on a bond between two like atoms of a non-metal or metalloid to those atoms.", "Electrons between the atoms, as in an electride, count as an atom's unless the density has a maximum there."], "caution": "The crystal's structure or ground state is in some doubt; see the notes after the results.", "structure": {"cell": {"a": 4.429, "b": 15.791, "c": 4.432}, "sites": [["Ti", "4c", 0, 0.0573, 0.25], ["Ti", "4c", 0, 0.2495, 0.25], ["Ti", "4c", 0, 0.4404, 0.25], ["Mo", "4c", 0, 0.85, 0.25], ["Rh", "4c", 0, 0.6501, 0.25]], "relaxed_in": "r²SCAN", "starting_structure": "a calculated one from the Alexandria database"}, "values": {"mean_charges_e": {"Ti": 1.04, "Mo": -1.16, "Rh": -1.96}, "charges_of_unlike_sites_e": {"Ti1": 0.93, "Ti2": 1.29, "Ti3": 0.9}, "mean_basin_volumes_Å3": {"Ti": 11.4, "Mo": 21.0, "Rh": 22.2}}, "ground_state": {"method": "r²SCAN", "program": "our DFT code", "energy_above_hull_meV_per_atom": 6, "magnetic_order": "antiferromagnetic", "kind_of_order_is_decided_in_this_method": false}, "notes_on_the_results": {"notes": ["The remaining notes are on the crystal's structure and ground state.", "The magnetic order is undecided, since the lowest states are too close to rank with confidence. DFT often gives a metal weak moments that the real one lacks, so this one's may not be real."]}, "run_times": {"this_property": ["Our DFT code, r²SCAN single point with Bader charges (20 atoms, 288 k-points, spin-polarised): 2.1 min on 16 vCPUs (AMD EPYC)."]}}